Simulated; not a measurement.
{"formula": "BaSnSiSe4", "space_group": "P2_1/m", "property": "band gap", "method": {"name": "HSE06, without phonons or spin–orbit coupling, but for the values that name the coupling", "program": "dft", "known_error": "In our tests on 150 semiconductors to which it gave 1 to 4 eV, HSE06 missed the measured gap by 0.3 eV on average, and was up to about 1 eV too narrow in ionic ones."}, "notes": ["HSE06's band edges were sought on its k-mesh, at points where the ground state's bands lie at or near their edges, and where its own levels pointed to a narrower gap. So a place that symmetry doesn't fix is usually taken from those bands, and is only rough.", "The change that spin–orbit coupling makes to the gap is from HSE06 made self-consistent with it.", "Coordinates of k are in the reciprocal axes of the conventional cell."], "values": {"band_gap_eV": 2.48, "gap_type": "indirect", "valence_top_at": "near k = (0.32, 0.3, 0.24)", "conduction_bottom_at": "zone-boundary point k = (0.5, 0, −0.5)", "least_direct_gap_eV": 2.69, "least_direct_gap_at": "near k = (0.4, 0.33, 0.08)", "band_gap_with_spin_orbit_eV": 2.45, "least_direct_gap_with_spin_orbit_eV": 2.63}, "structure": {"cell": {"a": 6.923, "b": 6.949, "c": 8.796, "beta": 108.84}, "sites": [["Ba", "2e", 0.2273, 0.25, 0.4376], ["Sn", "2e", 0.261, 0.25, 0.9738], ["Si", "2e", 0.7166, 0.25, 0.8062], ["Se", "2e", 0.9061, 0.25, 0.639], ["Se", "2e", 0.9095, 0.25, 0.0704], ["Se", "4f", 0.4918, 0.0087, 0.2456]], "relaxed_in": "r²SCAN+rVV10", "starting_structure": "a calculated one from the Alexandria database"}, "ground_state": {"method": "r²SCAN+rVV10", "program": "dft", "energy_above_hull_meV_per_atom": 28, "band_gap_eV": 2.12, "band_gap_with_spin_orbit_eV": 2.1, "magnetic_order": "none"}, "run_times": {"this_property": ["HSE06 single point with band energies, 2 runs (14 atoms): 30 s (12 k-points, bands at 3 k-points) and 73 s (24 k-points, bands at 10 k-points) on 16 vCPUs (AMD EPYC).", "HSE06+SOC single point with band energies (14 atoms, 12 k-points, bands at 3 k-points): 2.9 min on 32 vCPUs (AMD EPYC).", "Together these used 2.0 vCPU-hours."]}}